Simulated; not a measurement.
{"series": "Single impacts of Cl at 5 eV on amorphous Si₃N₄, along the normal, aimed at point 1 of an evenly scattered sequence", "what_changes": "the surface's ending or coverage, and with it the atoms at the aim", "about": "These values are gathered from the members' own records, and the series may have further members that aren't given here. A pair of members is compared in the methods that have both. The methods disagree on it if two put it in opposite orders, each by more than any stated margin, and it's otherwise too close to tell if one is within that margin. Signs are counted likewise. A percentage is null where the mean size is within the margin. Agreement between methods doesn't show that they're right.", "quantities": [{"quantity": "the share of its energy that the projectile takes away, in %", "methods_and_checks": ["Each value is from one trajectory of a neutral atom into a slab at rest, by Born–Oppenheimer dynamics in VASP in the functional that is named. It hasn't been checked against measurements. The periodic cells are small, which can change what leaves and the damage. Such cells were tested against much larger ones with Ar, on a learned potential. Where either cell lost an atom off its top, both lost as many in about 70%. The counts of broken bonds differed by 28% of their mean. Bonds are judged by distance."], "members": [{"member": "a rearranged form of amorphous Si₃N₄ with F and NH", "note": "In r²SCAN: The Cl is reflected, but lacks 0.11 eV along the normal to get away, and so would fall back and probably bond, which wasn't followed. Nothing else leaves within 453 fs. No bond is left broken or new. Its own record lists a doubt.", "r²SCAN": 0.0}, {"member": "a rearranged form of amorphous Si₃N₄ with NH₂ and NH", "note": "In r²SCAN: The Cl is reflected, but lacks 0.43 eV along the normal to get away, and so would fall back and probably bond, which wasn't followed. Nothing else leaves within 375 fs. No bond is left broken or new. Its own record lists a doubt.", "r²SCAN": 0.0}]}, {"quantity": "the projectile's greatest depth beneath the top layer of Si atoms, in Å", "methods_and_checks": ["Each value is from one trajectory of a neutral atom into a slab at rest, by Born–Oppenheimer dynamics in VASP in the functional that is named. It hasn't been checked against measurements. That layer's height is the one above which the slab at rest has about one such atom per 30 Å²."], "members": [{"member": "a rearranged form of amorphous Si₃N₄ with F and NH", "note": "Its highest Si, which is bonded to 3 N and 1 F, lies 0.5 Å above that layer, and its highest atom of any kind 2.0 Å. Its own record lists a doubt.", "r²SCAN": -1.64}, {"member": "a rearranged form of amorphous Si₃N₄ with NH₂ and NH", "note": "Its highest Si, which is bonded to 4 N, lies 1.3 Å above that layer, and its highest atom of any kind 3.6 Å. Its own record lists a doubt.", "r²SCAN": 0.51}]}, {"quantity": "the greatest kinetic energy of any of the slab's atoms, in eV", "methods_and_checks": ["Each value is from one trajectory of a neutral atom into a slab at rest, by Born–Oppenheimer dynamics in VASP in the functional that is named. It hasn't been checked against measurements."], "members": [{"member": "a rearranged form of amorphous Si₃N₄ with F and NH", "note": "Its own record lists a doubt.", "r²SCAN": 1.06}, {"member": "a rearranged form of amorphous Si₃N₄ with NH₂ and NH", "note": "Its own record lists a doubt.", "r²SCAN": 0.32}]}, {"quantity": "the potential energy at the step with the greatest force on the projectile, in eV", "methods_and_checks": ["Single points in VASP on structures from one r²SCAN trajectory for each member, counted from the slab at rest and the projectile far away. All the methods share those structures, and what an impact leaves is partly chance, so their agreement doesn't make a jump between members a trend. No such energy has been checked against a measurement."], "members": [{"member": "a rearranged form of amorphous Si₃N₄ with F and NH", "note": "Its own record lists a doubt.", "r²SCAN": 1.18, "r²SCAN+rVV10": 1.05, "PBEsol": 0.79, "RPBE": 1.49}, {"member": "a rearranged form of amorphous Si₃N₄ with NH₂ and NH", "note": "Its own record lists a doubt.", "r²SCAN": 2.47, "r²SCAN+rVV10": 2.23, "PBEsol": 1.79, "RPBE": 3.0}], "agreement": {"margin": 0.2, "all methods": {"on_each_member's_sign": {"agree": 2, "disagree": 0}, "on_each_pair's_order": {"agree": 1, "disagree": 0}}, "r²SCAN+rVV10 against r²SCAN": {"on_each_member's_sign": {"agree": 2, "disagree": 0}, "on_each_pair's_order": {"agree": 1, "disagree": 0}, "mean_difference": -0.185, "mean_absolute_difference_as_percent_of_the_mean_size": 10.1, "mean_absolute_difference_in_changes_between_members_as_percent_of_their_mean_size": 8.5}, "PBEsol against r²SCAN": {"on_each_member's_sign": {"agree": 2, "disagree": 0}, "on_each_pair's_order": {"agree": 1, "disagree": 0}, "mean_difference": -0.535, "mean_absolute_difference_as_percent_of_the_mean_size": 29.3, "mean_absolute_difference_in_changes_between_members_as_percent_of_their_mean_size": 22.5}, "RPBE against r²SCAN": {"on_each_member's_sign": {"agree": 2, "disagree": 0}, "on_each_pair's_order": {"agree": 1, "disagree": 0}, "mean_difference": 0.42, "mean_absolute_difference_as_percent_of_the_mean_size": 23.0, "mean_absolute_difference_in_changes_between_members_as_percent_of_their_mean_size": 17.1}}}]}